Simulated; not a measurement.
{"formula": "ZnGa6Sn", "space_group": "P-1", "property": "Mössbauer parameters", "of": {"nucleus": "119Sn"}, "method": {"name": "r²SCAN", "program": "dft", "known_error": "In our tests its isomer shifts missed 27 measured ones by 0.12 mm/s on average, and its splittings were typically a quarter off, and too large for tin(II)."}, "notes": ["The parameters are for atoms at rest. Velocities are for the γ ray of 23.87 keV. The splitting has the sign of eQVzz, for the excited level's tabulated quadrupole moment Q of −132 mb (Stone, IAEA, INDC(NDS)-0833, 2021).", "The isomer shift is against CaSnO₃ or SnO₂, from the density at the nucleus by a straight line that is fitted to the measured shifts of 27 sites. How well it ranks similar crystals hasn't been tested.", "Spin–orbit coupling is left out, which can move the gradients at and beside Sn. In our tests it moved some heavy elements' by next to nothing, and Bi's in Bi₂Se₃ by over half.", "The remaining notes are on the crystal's structure and ground state.", "r²SCAN puts grey tin, the reference for Sn, about 0.1 eV per atom too far below white tin, the metal (against the real difference in Mehl et al., arXiv:2010.07168). So a metal's formation energy can be about 0.1 eV too high for each Sn atom, as our fit to measured intermetallics also finds, with a wide scatter. That changes its energy above the hull only where elemental Sn is a competing phase."], "structure": {"cell": {"a": 4.289, "b": 5.571, "c": 7.32, "alpha": 62.26, "beta": 85.97, "gamma": 84.3}, "sites": [["Zn", "1a", 0, 0, 0], ["Ga", "2i", 0.2509, 0.6423, 0.8785], ["Ga", "2i", 0.2528, 0.0961, 0.3676], ["Ga", "2i", 0.4998, 0.2403, 0.7944], ["Sn", "1g", 0, 0.5, 0.5]], "relaxed_in": "r²SCAN", "starting_structure": "a calculated one from the Alexandria database"}, "values": {"sites": {"Sn": {"isomer_shift_mm_per_s": 2.57, "quadrupole_splitting_mm_per_s": 1.03, "Vzz_1e21_V_per_m2": -12.4, "asymmetry": 0.03, "Vzz_axis": "at 44° to its shortest bond (to Ga)"}}}, "ground_state": {"method": "r²SCAN", "program": "dft", "energy_above_hull_meV_per_atom": 115, "magnetic_order": "none"}, "notes_on_the_results": {"notes": ["By Löwdin's projections, Sn's valence shell holds 1.43 s and 2.25 p electrons, of which the p orbital along the axis of Vzz holds 0.82 electrons, and the two across it 0.72 each on average. These counts move charge from anions to cations, so they compare only between sites with like neighbours, and to about 0.03 electron. In our tests an imbalance of under 0.2 electron followed the gradient poorly. In a few test crystals an s electron was worth about +3.6 mm/s of shift, and a p electron −0.4."]}, "run_times": {"this_property": ["r²SCAN single point with electric field gradients, 2 runs (8 atoms): 31 s (1,280 k-points) and 60 s (2,600 k-points) on 16 vCPUs (AMD EPYC).", "r²SCAN single point (8 atoms, 576 k-points): 20 s on 16 vCPUs (AMD EPYC).", "Together these used 30 vCPU-minutes."]}}